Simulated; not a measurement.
{"formula": "Ge", "space_group": "P6_3/mmc", "property": "surface energy and band edges", "of": {"face": "(1 0 -1 1)", "termination": "Ge, with Ge at 0.77 Å and Ge at 1.05 Å beneath it as cut"}, "method": {"name": "r²SCAN on a slab, with HSE06 for the band edges that are marked so", "program": "dft", "known_error": "In our tests on ten faces, ionisation energies were on average 0.4 eV off in HSE06 and 0.8 in r²SCAN, and up to 1.1 and 1.7 too low (MgO), and seven faces' affinities 0.3 and 0.4 eV off on average, and up to 0.9 and 1.2; the surface energy is untested."}, "notes": ["The band edges given are the crystal's own.", "Broken Ge–Ge bonds may be left dangling, and a face that rebonds can have a far lower energy and other band edges.", "The surface stress is rough: in our test on one face of a metal, it went from 0.8 to 1.9 N/m with the mesh and the thickness.", "The cut breaks 9.2 Ge–Ge (2.45 Å) bonds per nm², for the two new faces together.", "The slab is bare and stoichiometric. A learned potential (PET-OMat) chose its cut and starting positions, from which r²SCAN relaxed it, with its middle held. A reconstruction may have been missed."], "caution": "Some of these results are doubtful; see the notes after them.", "values": {"surface_energy_J_per_m2": 1.17, "ionisation_energy_eV": 4.51, "electron_affinity_eV": 4.24, "ionisation_energy_hse06_eV": 4.57, "electron_affinity_hse06_eV": 4.0, "work_function_eV": 4.74, "gap_at_face_eV": 0.0, "tensile_surface_stress_averaged_over_directions_N_per_m": 1.5, "outer_atoms_move_out_from_slab_middle_A": {"Ge": -0.28}}, "measured": ["Measured on Ge (diamond structure, Fd-3m): electron affinity 4 eV (298 K).", "Measured on Ge (diamond, Fd-3m): electron affinity 4.13 eV (298 K).", "Measured on Ge (phase not stated): ionisation energy 4.8 eV (photothreshold).", "Measured on Ge (Fd-3m): ionisation energy 4.8 eV (300 K, photoelectric threshold).", "Measured on Ge (Fd-3m): surface energy 1.06 J/m² ({111} implied).", "Measured on Ge (Fd-3m): work function 4.56 eV.", "Measured on Ge (Fd-3m): work function 4.6 eV (photoelectric).", "Measured on Ge (Fd-3m): work function 4.73 eV (photoelectric)."], "structure": {"cell": {"a": 4.004, "c": 13.144}, "sites": [["Ge", "4e", 0, 0, 0.0932], ["Ge", "4f", "1/3", "2/3", 0.1559]], "relaxed_in": "r²SCAN", "starting_structure": "a calculated one from the Materials Project", "slab": {"atoms": 48, "thickness_A": 20.1, "surface_cell": {"a": 4.0, "b": 13.74, "gamma": 81.6}}}, "ground_state": {"method": "r²SCAN", "program": "dft", "energy_above_hull_meV_per_atom": 8, "magnetic_order": "none"}, "notes_on_the_results": {"notes": ["The face has states of its own at the Fermi level. Moments or a larger reconstruction could open a gap and lower the energy.", "In the slab's middle the Fermi level lies 0.2 eV under the crystal's gap. In a thick crystal, charge would pass between the face and the inside and bend the bands, so the ionisation energy and the affinity may be too low by about as much.", "HSE06 was run on a mesh that is coarse for a slab with no gap, so its band edges are less sure.", "The remaining notes are on the crystal's structure and ground state.", "Another structure of this formula, a measured one (COD 9011999) in space group Fd-3m, lies 7 meV per atom below the crystal.", "In r²SCAN, a gap as narrow as this crystal's is often half the real one, or less."]}, "run_times": {"this_property": ["The learned potential PET-OMat, screening and relaxations of candidate slabs, 4 runs (at most 128 atoms): from 17 s (1 face) to 5.0 min (14 faces) on 16 vCPUs, summing to 7.7 min.", "r²SCAN relaxation in a fixed cell, 7 runs (cell with vacuum): from 23 s (16 atoms, 81 k-points, 3 steps) to 12 min (80 atoms, 6 k-points, 5 steps) on 16 vCPUs (AMD EPYC), summing to 27 min.", "r²SCAN relaxation in a fixed cell, 4 runs (8 atoms, cell with vacuum): from 16 s (81 k-points, 2 steps) to 32 s (36 k-points, 3 steps) on 4 vCPUs, summing to 94 s.", "r²SCAN single point, 7 runs (cell with vacuum): from 10 s (16 atoms, 196 k-points) to 5.8 min (80 atoms, 12 k-points) on 16 vCPUs, summing to 16 min.", "r²SCAN single point, 8 runs: from 6 s (8 atoms, 25 k-points, cell with vacuum) to 96 s (8 atoms, 1,120 k-points) on 4 vCPUs (Intel Xeon), summing to 4.3 min.", "r²SCAN single point with band energies (80 atoms, 12 k-points, bands at 17 k-points, cell with vacuum): 33 min on 16 vCPUs (Intel Xeon).", "r²SCAN single point with band energies, 2 runs (8 atoms, bands at 1 k-point): 3 s (147 k-points) and 5 s (98 k-points) on 4 vCPUs.", "HSE06 single point with band energies, 2 runs (8 atoms, 98 k-points): 27 s (bands at 1 k-point) and 45 s (bands at 3 k-points) on 16 vCPUs.", "HSE06 single point (48 atoms, 4 k-points, cell with vacuum): 25 min on 32 vCPUs (AMD EPYC).", "HSE06 single point, 3 runs (cell with vacuum): from 21 s (8 atoms, 25 k-points) to 52 min (32 atoms, 10 k-points) on 16 vCPUs, summing to 52 min.", "Together these used 51 vCPU-hours.", "These runs were for 4 cuts of its faces together."]}}